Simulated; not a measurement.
{"formula": "SrFeGe3", "space_group": "I4mm", "property": "orbital make-up of the electronic states", "method": {"name": "r²SCAN, with Löwdin's projections of the states", "program": "our DFT code", "known_error": "In our tests on 61 crystals, our DFT code and VASP agreed within 0.05 eV on a centre and 1 point on a share nine times in ten, but another choice of orbitals often changes a share by 10 to 60% of itself, and typically moves a centre by 0.1 eV, or by 0.3 for an early metal's d and 0.7 for a metal's p."}, "notes": ["Our DFT code projects the states on free atoms' orbitals, made orthogonal by Löwdin's method, and our own script averages over energy, so counts and shares are approximate.", "A shell's centre is the mean energy of the middle 80% of its filled states, over all its element's atoms, and its marks are the means around their 10% and 90% points. Its count includes its share of the bonds, so a formally empty shell has one too.", "Energies are from the Fermi level, and states are counted down to −12 eV, or −17 for Ge 4s and Ge 4p. A shell may have gaps between its marks, so its centre is a mean and needn't be a level. Weight in a distant band can pull a mark far out, and the centre too.", "Densities of states are of both spins, and are converged to about 5%, except beside narrow peaks and in dips. Those at the Fermi level are averaged over about 0.1 eV, so beside a steep edge they take in its tail.", "The rest of the states lies in shells that aren't named, such as most elements' outer s, or in no orbital, as between the atoms. Most metals' empty p shells aren't projected on, so their neighbours' counts and shares take in part of that weight.", "The empty d shell of Sr is projected on for the shares, and not for the counts.", "The d shell of Sr is wide enough to take in part of the neighbours' states, so its weight at the Fermi level can be too high.", "The remaining notes are on the crystal's structure and ground state.", "r²SCAN puts the magnetic metals Cr, Fe and Co too low in energy beside many of their compounds, so one that has been made can seem unstable, most of all where that element is among its competing phases.", "r²SCAN can give a metal moments that are too large, or that the real one lacks, and can choose the wrong order."], "values": {"filled_shells": {"Fe 3d": {"electrons_per_atom": 6.8, "centre_eV": -2.44, "lower_mark_eV": -4.0, "upper_mark_eV": -0.6}, "Ge 4s": {"electrons_per_atom": 1.6, "centre_eV": -8.43, "lower_mark_eV": -11.2, "upper_mark_eV": -3.5}, "Ge 4p": {"electrons_per_atom": 3.0, "centre_eV": -3.13, "lower_mark_eV": -7.6, "upper_mark_eV": -0.8}}, "states_at_the_fermi_level_per_eV_per_atom": 0.34, "mean_states_per_eV_per_atom_in_ranges_from_the_fermi_level": {"−1.5 to 0 eV": 0.56, "−0.3 to 0 eV": 0.31, "0 to 0.3 eV": 0.41, "0 to 1.5 eV": 0.48}, "shares_at_the_fermi_level_percent": {"Fe 3d": 47, "Ge 4p": 33, "Sr 4d": 7, "Ge 4s": 7, "the rest": 6}, "states_at_the_fermi_level_per_eV_per_atom_of_its_element": {"Sr 4d": 0.13, "Fe 3d": 0.8, "Ge 4s": 0.038, "Ge 4p": 0.19}}, "structure": {"cell": {"a": 4.454, "c": 10.042}, "sites": [["Sr", "2a", 0, 0, 0], ["Fe", "2a", 0, 0, 0.3461], ["Ge", "2a", 0, 0, 0.5846], ["Ge", "4b", 0, 0.5, 0.2454]], "relaxed_in": "r²SCAN", "starting_structure": "a calculated one from the Alexandria database"}, "ground_state": {"method": "r²SCAN", "program": "our DFT code", "energy_above_hull_meV_per_atom": 142, "magnetic_order": "antiferromagnetic"}, "notes_on_the_results": {"notes": ["Within 1.5 eV of the Fermi level the density of states, per eV and atom and averaged over about 0.1 eV, is highest (0.97) at −0.55 eV. It stays above half of that from −0.68 to −0.28 eV. Within 1.5 eV of the Fermi level it is lowest (0.21) at the upper end of that range.", "The remaining notes are on the crystal's structure and ground state.", "Against the structure on which the magnetic orders were first compared, the lowest one's relaxation shifts atoms by up to 0.07 Å."]}, "run_times": {"this_property": ["Our DFT code, r²SCAN single point with density of states, 2 runs (10 atoms, 256 k-points, 1,575-point k-mesh for the density of states, spin-polarised): 77 to 86 s each on 16 vCPUs (AMD EPYC).", "Of these, the runs added for the analysis of the shells (methods run: r²SCAN) used 23 vCPU-minutes.", "Of these, the runs added for the analysis of the Fermi level (methods run: r²SCAN) used 21 vCPU-minutes.", "A calculation may also rest on runs that weren't added for it."]}}